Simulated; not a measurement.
{"material": "amorphous SiO₂/largely crystalline HfO₂ with an oxide layer of 75% Zr and 25% Mg", "family": "dipole layers between amorphous silica and largely crystalline hafnia", "design": {"dopant": "Mg", "codopant": "Zr", "share": 75}, "added_cations_1e14_per_cm2": {"Mg": 1.81, "Zr": 5.44}, "method": "Learned potentials made this structure. NEP89 quenched the two films, and PET-MAD relaxed them, and then, with every mass set to 25 u, melted the middle of the stack at 5000 K, held it at 3200 K for 4.5 ps, cooled it to 1400 K in 9 ps and then to 100 K, and relaxed it. r²SCAN at 500 eV (PAW, Γ point, dipole correction) then relaxed it for up to 12 steps, towards 0.12 eV/Å. Atoms tagged 0 stayed where the potentials put them, and those tagged 2 moved as one body. The undoped stacks' and crystalline oxides' values were calculated beforehand in the DFT code, with the same PAW files. A threshold shift is the vacuum step of a blank, which is the same stack with a layer of HfO₂, less this stack's.", "check_against_measurements": "This method missed its check: for six elements, differences between mean shifts were 0.32 V off, where 0.25 was allowed and predicting no change gives 0.44. That supports a large change's direction, and not its size. The other quantities are unchecked. No measured shift was compared for Zr.", "limits": "There is no silicon channel, gate metal or fixed charge, and the layer was put at the interface by hand. The potentials have no explicit long-range electrostatics. PET-MAD's energies favour large dipoles more than r²SCAN's do, so it probably exaggerates differences between layers. The slab's free faces can set its gap. The melt's height is fixed by an assumed volume for each oxide, which the added thickness mostly repeats.", "note": "This is one small glass. Its step scatters from glass to glass by 0.6 to 1.2 V, depending on the layer, so only the mean of many is a prediction. A state's shares are as the DFT code divides it among the atoms, and another division would give other shares.", "zero_of_the_shifts": "The blank only adds HfO₂ to HfO₂, which should shift nothing, yet its vacuum step lies 0.26 ± 0.05 V from that of the stack with no layer, for an unknown cause. So the zero of these shifts is unsure by about that much, and those from the blank were mostly more negative than the measured ones. This layer's mean shift is negative from the blank and positive from the stack with no layer, so the calculation doesn't show which way it moves a threshold.", "threshold_shift_of_all_cells_V": {"mean": -0.092, "standard_error": 0.061, "cells": 128, "mean_from_the_stack_with_no_layer": 0.173}, "r2SCAN": {"vacuum_step_hafnia_less_silica_eV": -2.024, "slab_gap_eV": 4.234, "highest_filled_state_shares": {"O": 0.96, "Si": 0.03, "Hf": 0.0, "Zr": 0.01, "Mg": 0.0}, "lowest_empty_state_shares": {"O": 0.4, "Si": 0.0, "Hf": 0.43, "Zr": 0.17, "Mg": 0.0}, "threshold_shift_V": 0.562, "largest_force_left_eV_per_angstrom": 0.078, "dopants": {"Mg": {"effective_coordination_number": 4.68, "oxygen_bond_angstrom": 2.088, "share_of_its_oxygens_on_Si": 0.22, "share_of_its_oxygens_on_Hf": 0.56}, "Zr": {"effective_coordination_number": 5.18, "oxygen_bond_angstrom": 2.084, "share_of_its_oxygens_on_Si": 0.46, "share_of_its_oxygens_on_Hf": 0.57}}, "Si_O_Si_bridges": 40, "oxygens_on_one_Si": 16, "O_O_bonds": 0}, "structure_from_the_learned_potentials": {"cell_angstrom": [10.5, 10.5, 29.0], "elements": "O Si O O O O O O O O O O O Si Si Si O O Si Si O O O O Si Si O Si Si O Si O Si O O O O Si O Si Si O O O Si O O O O O Si O O O O O O O Si O Si O Si O O Si Si Si Si O O O Hf O O Hf Hf O O O O O O O O O O O O Hf O O O Hf O Hf O O O O O O Hf O Hf O O Hf Hf Hf O O Hf O O O Hf Hf O O O O Hf O Hf Hf O Hf O Hf O Hf O O Hf Hf O O O Hf O O O Hf O Zr Mg Zr O O O Zr Mg O O O Zr Zr O O O O Zr O O O", "tags": "0110011100010000110011011111000110010011100000101001011000011110001100111112112222211121222111121121222111221121222211221121212211222112221112121111111111111111111111", "positions_angstrom": [[9.02, 7.674, 6.123], [6.795, 10.068, 14.254], [3.267, 7.317, 10.866], [6.569, 7.898, 8.732], [5.704, 0.952, 7.774], [2.844, 5.625, 16.164], [5.745, 6.096, 10.476], [2.709, 1.615, 9.914], [7.184, 9.766, 6.185], [5.627, 4.313, 5.556], [6.888, 3.154, 7.441], [1.106, 3.049, 11.468], [9.786, 10.264, 6.082], [10.114, 6.482, 6.461], [3.222, 9.884, 6.403], [6.782, 3.162, 5.813], [10.097, 9.464, 12.109], [1.612, 6.339, 14.034], [4.653, 4.762, 6.822], [9.652, 3.538, 6.097], [9.579, 3.805, 17.722], [0.743, 7.598, 10.698], [3.261, 10.345, 7.955], [5.746, 2.839, 9.801], [6.061, 5.772, 12.054], [2.004, 6.817, 10.005], [1.646, 9.884, 10.18], [0.082, 5.778, 13.907], [9.175, 4.836, 8.719], [6.327, 1.685, 5.322], [5.993, 0.391, 6.25], [6.917, 10.218, 10.026], [0.993, 9.057, 11.419], [0.166, 2.249, 5.956], [3.303, 5.57, 6.398], [10.435, 5.184, 12.431], [5.41, 5.811, 7.788], [2.508, 6.942, 6.815], [0.254, 9.779, 15.182], [5.382, 2.916, 11.38], [7.666, 8.893, 9.388], [2.224, 7.022, 8.407], [3.272, 8.268, 6.322], [9.987, 6.098, 8.053], [8.67, 9.215, 6.613], [1.891, 0.118, 5.781], [8.323, 8.109, 10.607], [4.352, 3.371, 7.659], [8.017, 9.083, 14.671], [10.084, 5.055, 5.65], [0.534, 0.724, 6.485], [9.736, 4.332, 10.127], [1.067, 7.062, 6.103], [3.803, 3.087, 11.673], [5.864, 1.444, 11.877], [8.748, 9.251, 8.235], [8.274, 3.358, 5.241], [9.363, 3.619, 7.68], [5.638, 2.512, 8.247], [6.142, 4.125, 12.133], [6.12, 10.426, 11.413], [4.847, 9.488, 11.615], [0.511, 4.483, 11.085], [4.597, 10.316, 5.682], [0.81, 0.624, 8.114], [6.348, 6.304, 8.988], [2.47, 2.181, 11.447], [2.143, 6.892, 15.474], [2.168, 0.381, 9.004], [7.698, 5.417, 8.983], [7.152, 9.907, 12.625], [1.692, 5.255, 10.301], [0.353, 7.437, 18.511], [8.296, 6.851, 16.603], [7.372, 8.608, 19.989], [2.102, 0.684, 23.326], [4.01, 7.088, 18.576], [9.401, 8.922, 17.851], [3.851, 7.082, 23.758], [3.851, 9.89, 23.698], [7.35, 9.891, 23.706], [7.352, 1.833, 23.757], [3.851, 4.64, 23.704], [2.861, 8.705, 17.834], [7.363, 3.415, 20.165], [3.843, 3.423, 20.191], [9.091, 4.687, 21.75], [5.288, 0.537, 17.07], [9.1, 7.408, 21.942], [9.1, 0.686, 23.329], [5.6, 9.935, 21.745], [7.266, 0.623, 19.156], [5.374, 3.001, 17.898], [5.67, 10.073, 19.564], [0.506, 8.847, 19.947], [2.101, 5.934, 23.331], [1.961, 6.371, 19.133], [5.406, 9.287, 14.545], [9.09, 9.935, 21.744], [3.178, 0.295, 15.775], [7.349, 4.642, 23.712], [5.6, 4.686, 21.749], [5.602, 0.685, 23.33], [8.732, 1.366, 16.901], [5.632, 4.382, 19.602], [3.873, 8.611, 20.125], [3.851, 1.83, 23.756], [0.352, 3.271, 22.23], [9.51, 8.374, 15.78], [2.195, 4.364, 19.518], [2.099, 4.682, 21.748], [7.233, 5.102, 18.329], [3.853, 8.52, 22.227], [2.102, 2.156, 21.939], [5.601, 7.407, 21.945], [2.098, 9.931, 21.743], [4.388, 9.25, 16.286], [8.99, 4.445, 19.521], [0.349, 9.89, 23.696], [0.352, 7.082, 23.756], [3.973, 0.683, 19.384], [0.989, 2.038, 15.61], [0.352, 8.519, 22.226], [2.263, 1.212, 12.723], [7.351, 3.276, 22.233], [8.944, 10.094, 19.536], [7.353, 7.084, 23.759], [3.852, 3.271, 22.23], [0.342, 3.746, 20.104], [6.87, 1.886, 16.651], [0.353, 1.831, 23.755], [9.1, 5.937, 23.334], [5.604, 2.158, 21.944], [5.627, 6.454, 19.612], [7.143, 7.134, 18.268], [5.602, 5.936, 23.334], [9.101, 2.159, 21.942], [0.35, 4.641, 23.701], [9.328, 6.426, 19.194], [2.356, 9.962, 19.499], [1.875, 3.28, 17.857], [2.101, 7.405, 21.941], [6.819, 1.036, 14.847], [7.351, 8.525, 22.23], [3.68, 3.16, 15.887], [4.943, 4.607, 16.497], [8.568, 4.85, 16.281], [3.519, 1.73, 17.363], [10.318, 4.784, 15.148], [0.812, 7.313, 16.45], [3.984, 5.028, 18.372], [8.551, 8.188, 12.54], [1.711, 3.936, 15.867], [10.125, 1.1, 19.35], [6.811, 3.82, 15.91], [5.589, 8.704, 18.051], [0.031, 1.952, 17.566], [1.613, 0.498, 14.498], [1.8, 0.71, 18.034], [2.032, 9.013, 12.697], [4.854, 6.369, 12.972], [7.401, 6.515, 12.575], [3.837, 8.074, 12.577], [9.679, 7.148, 14.048], [5.289, 6.683, 16.904], [3.166, 8.079, 15.081]]}, "structure_after_r2SCAN": {"cell_angstrom": [10.5, 10.5, 29.0], "elements": "O Si O O O O O O O O O O O Si Si Si O O Si Si O O O O Si Si O Si Si O Si O Si O O O O Si O Si Si O O O Si O O O O O Si O O O O O O O Si O Si O Si O O Si Si Si Si O O O Hf O O Hf Hf O O O O O O O O O O O O Hf O O O Hf O Hf O O O O O O Hf O Hf O O Hf Hf Hf O O Hf O O O Hf Hf O O O O Hf O Hf Hf O Hf O Hf O Hf O O Hf Hf O O O Hf O O O Hf O Zr Mg Zr O O O Zr Mg O O O Zr Zr O O O O Zr O O O", "tags": "0110011100010000110011011111000110010011100000101001011000011110001100111112112222211121222111121121222111221121222211221121212211222112221112121111111111111111111111", "positions_angstrom": [[9.02, 7.674, 6.123], [7.358, 9.894, 14.121], [3.384, 7.123, 10.824], [6.569, 7.898, 8.732], [5.704, 0.952, 7.774], [3.424, 5.365, 15.888], [5.842, 6.068, 10.511], [2.824, 1.604, 9.837], [7.184, 9.766, 6.185], [5.627, 4.313, 5.556], [6.888, 3.154, 7.441], [1.216, 2.928, 11.364], [9.786, 10.264, 6.082], [10.114, 6.482, 6.461], [3.222, 9.884, 6.403], [6.782, 3.162, 5.813], [10.322, 9.428, 12.128], [2.148, 6.191, 13.76], [4.653, 4.762, 6.822], [9.652, 3.538, 6.097], [10.275, 3.444, 17.488], [0.894, 7.531, 10.776], [3.261, 10.345, 7.955], [5.822, 2.77, 9.8], [6.318, 5.64, 12.024], [2.077, 6.715, 9.98], [1.756, 9.85, 10.18], [0.591, 5.638, 13.756], [9.175, 4.836, 8.719], [6.327, 1.685, 5.322], [5.993, 0.391, 6.25], [6.952, 10.175, 10.001], [1.203, 9.015, 11.442], [0.166, 2.249, 5.956], [3.303, 5.57, 6.398], [10.69, 5.083, 12.325], [5.41, 5.811, 7.788], [2.508, 6.942, 6.815], [0.828, 9.64, 15.245], [5.516, 2.812, 11.379], [7.695, 8.861, 9.375], [2.224, 7.022, 8.407], [3.272, 8.268, 6.322], [9.987, 6.098, 8.053], [8.67, 9.215, 6.613], [1.891, 0.118, 5.781], [8.456, 8.055, 10.522], [4.352, 3.371, 7.659], [8.622, 8.942, 14.467], [10.084, 5.055, 5.65], [0.534, 0.724, 6.485], [9.758, 4.289, 10.108], [1.067, 7.062, 6.103], [3.937, 3.076, 11.645], [5.933, 1.32, 11.897], [8.748, 9.251, 8.235], [8.274, 3.358, 5.241], [9.363, 3.619, 7.68], [5.638, 2.512, 8.247], [6.361, 3.993, 12.086], [6.283, 10.308, 11.454], [5.084, 9.29, 11.747], [0.611, 4.348, 10.959], [4.597, 10.316, 5.682], [0.81, 0.624, 8.114], [6.348, 6.304, 8.988], [2.627, 2.144, 11.37], [2.718, 6.643, 15.239], [2.168, 0.381, 9.004], [7.698, 5.417, 8.983], [7.497, 9.79, 12.484], [1.747, 5.143, 10.14], [1.081, 7.129, 18.272], [8.888, 6.606, 16.39], [8.097, 8.217, 19.776], [2.851, 0.296, 23.086], [4.685, 6.74, 18.338], [10.037, 8.569, 17.699], [4.6, 6.695, 23.518], [4.6, 9.502, 23.459], [8.099, 9.504, 23.467], [8.102, 1.445, 23.517], [4.6, 4.252, 23.464], [3.489, 8.364, 17.642], [8.097, 3.072, 19.918], [4.577, 3.078, 19.945], [9.84, 4.299, 21.51], [5.979, 0.227, 16.913], [9.849, 7.02, 21.703], [9.85, 0.298, 23.089], [6.349, 9.547, 21.505], [7.974, 0.278, 19.102], [6.074, 2.708, 17.665], [6.353, 9.734, 19.356], [1.236, 8.483, 19.741], [2.851, 5.547, 23.091], [2.655, 6.013, 18.885], [6.07, 9.018, 14.505], [9.839, 9.548, 21.505], [3.861, 0.049, 15.553], [8.098, 4.255, 23.472], [6.349, 4.299, 21.51], [6.352, 0.297, 23.09], [9.348, 1.018, 16.779], [6.364, 4.039, 19.348], [4.595, 8.277, 19.892], [4.6, 1.443, 23.517], [1.101, 2.883, 21.991], [10.075, 8.18, 15.617], [2.918, 4.021, 19.288], [2.848, 4.294, 21.508], [7.974, 4.814, 18.13], [4.602, 8.132, 21.988], [2.851, 1.768, 21.699], [6.35, 7.02, 21.705], [2.848, 9.543, 21.504], [5.018, 8.973, 16.137], [9.735, 4.101, 19.288], [1.098, 9.502, 23.456], [1.101, 6.695, 23.517], [4.673, 0.342, 19.193], [1.63, 1.78, 15.428], [1.101, 8.132, 21.987], [2.516, 1.112, 12.589], [8.1, 2.888, 21.994], [9.66, 9.765, 19.355], [8.102, 6.696, 23.519], [4.601, 2.884, 21.99], [1.074, 3.367, 19.875], [7.527, 1.642, 16.465], [1.102, 1.443, 23.516], [9.849, 5.549, 23.094], [6.353, 1.77, 21.705], [6.295, 6.102, 19.368], [7.852, 6.851, 18.104], [6.351, 5.548, 23.095], [9.85, 1.772, 21.703], [1.099, 4.253, 23.462], [10.109, 6.061, 18.945], [3.049, 9.649, 19.278], [2.561, 2.958, 17.641], [2.85, 7.017, 21.701], [7.394, 0.877, 14.657], [8.1, 8.137, 21.991], [4.337, 2.89, 15.661], [5.592, 4.346, 16.229], [9.211, 4.595, 16.126], [4.2, 1.456, 17.135], [10.947, 4.614, 14.986], [1.404, 7.063, 16.202], [4.671, 4.688, 18.114], [8.9, 7.984, 12.406], [2.348, 3.654, 15.655], [10.914, 0.694, 19.13], [7.478, 3.574, 15.715], [6.292, 8.372, 17.835], [0.715, 1.588, 17.322], [2.211, 0.177, 14.34], [2.536, 0.404, 17.8], [2.288, 8.953, 12.689], [5.151, 6.195, 13.011], [7.697, 6.342, 12.497], [4.042, 7.8, 12.526], [10.201, 7.007, 13.899], [5.837, 6.396, 16.63], [3.686, 7.888, 14.86]]}, "run_times": ["melt and quench of 2 cells with the learned potential PET-MAD, 64 runs (166 atoms): 2,265 to 5,915 s each on 4 vCPUs (AMD EPYC, Intel Xeon).", "r²SCAN relaxation, 128 runs (166 atoms): 116 to 1,186 s each on 16 vCPUs (AMD EPYC, Intel Xeon).", "HSE06 single point, 4 runs (166 atoms): 663 to 795 s each on 16 vCPUs (AMD EPYC, Intel Xeon)."]}